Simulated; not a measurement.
{"formula": "Ni3IrSi2", "space_group": "Pmc2_1", "property": "plasma frequency and Fermi velocity", "method": {"name": "r²SCAN", "program": "The DFT code and BoltzTraP2 26.3.1", "known_error": "In our tests on 28 metals, its plasma frequencies missed the measured ones by 13% in the median and were mostly too high, most of all in the magnets Fe and FeSn, at 1.7 and 2.6 times the measured."}, "notes": ["BoltzTraP2 interpolated the bands from 620 irreducible k-points. The sums over the Fermi surface are at 300 K, without spin–orbit coupling. The plasma frequency is Drude's, unscreened. All electrons are taken to have one mean free path λ, which isn't calculated. Correlations that make electrons heavier are left out."], "structure": {"cell": {"a": 3.64, "b": 6.907, "c": 5.519}, "sites": [["Ni", "2a", 0, 0.0705, 0], ["Ni", "2a", 0, 0.3009, 0.3968], ["Ni", "2b", 0.5, 0.1877, 0.6908], ["Ir", "2b", 0.5, 0.4262, 0.0794], ["Si", "2a", 0, 0.3742, 0.7948], ["Si", "2b", 0.5, 0.119, 0.29]], "relaxed_in": "r²SCAN", "starting_structure": "a calculated one from the Alexandria database"}, "values": {"plasma_frequency_eV": 2.86, "rms_fermi_velocity_1e5_m_per_s": 3.68, "resistivity_times_mean_free_path_1e-16_ohm_m2": 23.8, "lowest_plasma_frequency_eV": 1.93, "highest_plasma_frequency_eV": 3.55, "resistivity_times_mean_free_path_along_best_axis_1e-16_ohm_m2": 16.0, "resistivity_times_mean_free_path_along_worst_axis_1e-16_ohm_m2": 46.3}, "ground_state": {"method": "r²SCAN", "program": "dft", "energy_above_hull_meV_per_atom": 0, "magnetic_order": "none"}, "notes_on_the_results": {"notes": ["The plasma frequency is 3.55 eV along a, 2.87 along c and 1.93 along b, with a root mean square of 2.86. On their own k-mesh, these sums have 0.27 states per eV and atom at the Fermi level.", "The resistivity times λ is 16.0 × 10⁻¹⁶ Ω m² along a, 23.8 along c and 46.3 along b, with a harmonic mean of 23.8."]}, "run_times": {"this_property": ["r²SCAN single point with band energies, 5 runs (12 atoms, 320 k-points): from 14 s (bands at 105 k-points) to 31 s (bands at 320 k-points) on 16 vCPUs (AMD EPYC), summing to 1.9 min.", "BoltzTraP2, band interpolation and Boltzmann transport, 3 runs (12 atoms, 5 bands): from 3 s (105 irreducible k-points) to 6 s (620 irreducible k-points) on 4 vCPUs (AMD EPYC), summing to 13 s.", "Together these used 32 vCPU-minutes."]}}